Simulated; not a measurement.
{"formula": "BiVS2", "space_group": "P-1", "property": "plasma frequency and Fermi velocity", "method": {"name": "r²SCAN", "program": "The DFT code and BoltzTraP2 26.3.1", "known_error": "In our tests on 28 metals, its plasma frequencies missed the measured ones by 13% in the median and were mostly too high, most of all in the magnets Fe and FeSn, at 1.7 and 2.6 times the measured."}, "notes": ["BoltzTraP2 interpolated the bands from 2282 irreducible k-points. The sums over the Fermi surface are at 300 K, without spin–orbit coupling. The plasma frequency is Drude's, unscreened. All electrons are taken to have one mean free path λ, which isn't calculated. Correlations that make electrons heavier are left out.", "These are the figures of the magnetic order that is given, and can change much with that order.", "The remaining notes are on the crystal's structure and ground state.", "Without a U, r²SCAN can turn an insulating sulfide or selenide with moments into a metal, as r²SCAN did GaV₄S₈ in our tests, though most such metals had no gap in HSE06 either.", "r²SCAN can give a metal moments that are too large, or that the real one lacks, and can choose the wrong order."], "values": {"plasma_frequency_eV": 4.03, "rms_fermi_velocity_1e5_m_per_s": 7.55, "resistivity_times_mean_free_path_1e-16_ohm_m2": 27.2, "lowest_plasma_frequency_eV": 0.89, "highest_plasma_frequency_eV": 5.07, "resistivity_times_mean_free_path_along_best_axis_1e-16_ohm_m2": 18.9, "resistivity_times_mean_free_path_along_worst_axis_1e-16_ohm_m2": 182}, "structure": {"cell": {"a": 3.418, "b": 6.144, "c": 8.475, "alpha": 78.71, "beta": 88.47, "gamma": 89.93}, "sites": [["Bi", "2i", 0.1832, 0.2544, 0.4893], ["V", "2i", 0.2523, 0.7625, 0.0021], ["S", "2i", 0.2339, 0.375, 0.1565], ["S", "2i", 0.2563, 0.1299, 0.8304]], "relaxed_in": "r²SCAN", "starting_structure": "a calculated one from the Alexandria database"}, "ground_state": {"method": "r²SCAN", "program": "dft", "energy_above_hull_meV_per_atom": 53, "magnetic_order": "antiferromagnetic"}, "notes_on_the_results": {"notes": ["The plasma frequency is 5.07 eV at 5° from b, 4.71 at 5° from a and 0.89 normal to the ab plane, with a root mean square of 4.03. On their own k-mesh, these sums have 0.24 states per eV and atom at the Fermi level.", "The resistivity times λ is 18.9 × 10⁻¹⁶ Ω m² at 24° from [110], 19.3 at 8° from [1−10] and 182 at 2° from the normal to the ab plane, with a harmonic mean of 27.2."]}, "run_times": {"this_property": ["r²SCAN single point with band energies, 11 runs (16 atoms, 288 k-points, spin-polarised): from 63 s (bands at 320 k-points) to 2.9 min (bands at 571 k-points) on 16 vCPUs (AMD EPYC), summing to 17 min.", "BoltzTraP2, band interpolation and Boltzmann transport, 4 runs (16 atoms, 16 bands): from 9 s (121 irreducible k-points) to 36 s (2,282 irreducible k-points) on 4 vCPUs (Intel Xeon), summing to 74 s.", "Together these used 4.6 vCPU-hours."]}}